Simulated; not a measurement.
{"step": "Ta(CH3O)5* → Ta(CH3O)4* + CH3O*", "face": "Al₃Ta(110)", "about": "Part of a network of reactions for the thermal atomic layer deposition of Al3Ta on itself. The slab was cut from the crystal at rev-vdW-DF2's lattice (a = 3.846, c = 8.550 Å), and is 8.1 Å thick, with its lowest 57% of atoms held and Al outermost. In rev-vdW-DF2 it had the lowest surface energy of 23 endings of 9 low-index faces that aren't polar, each in its smallest cell, at chemical potentials midway between those of the film's equilibria with its two neighbouring solids. In rev-vdW-DF2's tests of this slab with Cl, CO and an adatom, a finer k-mesh than the energies' moved an energy of adsorption by up to 0.01 eV (0.7%), a wider cell (where the site was the same) by 0.01 eV (0.6%), and more held layers by 0.04 eV (2.3%), where the percentages are of those energies' mean size.", "method": "Plane-wave PAW DFT in our DFT code. rev-vdW-DF2 made the structures and vibrations, from starts that learned potentials proposed, and r²SCAN+rVV10, optB88-vdW and RPBE are single points on those structures. optB88-vdW is close kin to rev-vdW-DF2, so their agreement shows little, and RPBE has no dispersion, so it binds large fragments too weakly. A star marks what is adsorbed. Each fragment is alone in its cell on a clean face, where a film that grows is crowded and rough. Energies are electronic, with no zero-point energy unless they say so. The slab is Al88Ta24, with its lowest 64 atoms held, in a cell of 1.86 nm² by 27.5 Å, with a dipole correction. Its k-mesh is 2×2 shifted for structures and 3×3 shifted for energies, which are extrapolated from a Gaussian smearing of 0.2 eV. Each energy had a search for lower electronic states. rev-vdW-DF2's also tested for a magnet, and the other methods have spin only where it found one. Wavenumbers are with the slab held still, so by the reduced mass the stretch of a bond to one of its atoms is too low, by up to about half where that atom is much the lighter. Reactants and products are each at their lowest found, and apart, from runs that aren't among those timed here. For a metal complex that any cycle doses, a whole silane, H2, O2, O3 and N2O, that is only among the forms in which it lands from the gas. Free molecules and solids were relaxed in rev-vdW-DF2 too, in cells and meshes of their own, and each method has one cutoff for them and the slab. Atoms count as bonded within 1.22 times the sum of their covalent radii plus 0.1 Å, and hollows of different stacking aren't told apart.", "search": "The learned potential PET-MAD began 18 scans and 40 guesses with the bonds half made, and refined the lowest, which it also tried at 24 other places. Another learned potential climbed from 32 copies of the lowest tops. A second search began from a low pose of Ta(CH3O)5* that DFT had relaxed, and DFT also tried pulling that apart. DFT tried 3 of the lowest paths, and a lower one may exist. Moves between sites and conformers are taken to be faster than the step. One calculator jumped between all these structures, which is the likely cause of any warning on its trajectory's energy.", "known_errors": ["Against 15 barriers of small molecules on Ru, Rh, Ir and NiAl, derived from measurements (three are those of functionals that match molecular beams, one of them RPBE), the mean absolute error was 0.41 eV (46% of the mean size) in rev-vdW-DF2, 0.50 (55%) in r²SCAN+rVV10, 0.35 (39%) in optB88-vdW and 0.16 (18%) in RPBE. On average rev-vdW-DF2 put the 7 from the gas 0.56 eV (77%) too low, the 5 splittings on the surface 0.29 eV (31%) too low and the 3 recombinations 0.28 eV (22%) too high. In rev-vdW-DF2, 29 differences between them of over 0.2 eV (0.87 on average) were 58% off, and 86% had the right sign. So rev-vdW-DF2 missed our pass mark (0.2 eV and 25%, with differences under 50% off and 85% right in sign). RPBE met it. Trends between faces are barely tested. No measured case had a halogen, a precursor or a large ligand, or was on Mo or a silicide.", "In all 26 whole reactions that were checked against tabulated enthalpies (of metal halides, carbonyls and RuO₄), all four methods put the way from the gaseous precursor to the film too far uphill, by a mean 1.6 to 1.9 eV a molecule (47% to 57% of the mean size). Their spread doesn't show this error, and how it's shared among the steps is unknown.", "A random 162 steps were searched again on PET-MAD alone, about three times as hard and from another seed. In rev-vdW-DF2 its top was over 0.1 eV lower (about 14% of a typical barrier) in 24, and that much higher in 11. Only 10 of the lower ones were converged saddles that lead to the products, and those were at most 0.5 eV lower.", "As a test of the program alone, VASP made r²SCAN+rVV10 single points on the same structures for 1099 steps of smaller fragments without spin. Its barriers differed from our DFT code's by a mean 0.004 eV (0.6% of their mean size), and by at most 0.03."], "outcome": "On the lowest proposed path DFT found no saddle, and its start relaxed straight to the products. The top is no stationary point: DFT relaxed it with its reacting coordinates held where PET-MAD's path was highest, and with springs on any other bond within the adsorbate that was about to part.", "top_above_the_reactants_eV": {"rev-vdW-DF2": 0.41, "r²SCAN+rVV10": 0.47, "optB88-vdW": 0.41, "RPBE": 0.75, "range": "0.34 eV, 67% of their mean size (0.06 eV without RPBE)"}, "top_above_the_free_molecule_eV": {"rev-vdW-DF2": -2.99, "r²SCAN+rVV10": -3.32, "optB88-vdW": -3.14, "RPBE": -0.62, "range": "2.70 eV, 107% of their mean size (0.33 eV without RPBE)", "signs": "agree"}, "reaction_energy_eV": {"rev-vdW-DF2": -0.17, "r²SCAN+rVV10": -0.06, "optB88-vdW": -0.15, "RPBE": -0.06, "range": "0.11 eV, 100% of their mean size (0.11 eV without RPBE)", "signs": "agree"}, "rates": {"about": "By transition-state theory, at kT/h over the highest in free energy of the top and the two sides, with no tunnelling, diffusion or count of equivalent paths. Where two fragments meet, a constant is per site, and is to be multiplied by both coverages. The adsorbate's atoms vibrate harmonically on a rigid slab, with imaginary modes and those under 50 cm⁻¹ raised to that, which understates the entropy of what is loosely bound.", "°C": [200, 300, 400], "forward": {"rev-vdW-DF2_zero_point_change_to_the_top_eV": 0.0, "rev-vdW-DF2_prefactor_over_the_top_at_300_°C_per_s": "2.1e+11", "log10_rate_constant_per_s": {"rev-vdW-DF2": [7.0, 7.7, 8.2], "r²SCAN+rVV10": [6.3, 7.2, 7.8], "optB88-vdW": [7.0, 7.8, 8.3], "RPBE": [3.3, 4.7, 5.7], "range": [3.7, 3.1, 2.6], "range_without_RPBE": [0.7, 0.6, 0.5]}}, "backward": {"rev-vdW-DF2_zero_point_change_to_the_top_eV": 0.02, "rev-vdW-DF2_prefactor_over_the_top_at_300_°C_per_s": "7.1e+11", "log10_rate_constant_per_s": {"rev-vdW-DF2": [5.5, 6.6, 7.4], "r²SCAN+rVV10": [6.0, 7.0, 7.7], "optB88-vdW": [5.7, 6.8, 7.5], "RPBE": [3.1, 4.6, 5.6], "range": [2.9, 2.4, 2.1], "range_without_RPBE": [0.5, 0.4, 0.3]}}, "from_the_gas": {"about": "Of an ideal gas that is trapped at every collision, and then either leaves or takes this step, on 15 sites a nm².", "collisions_per_site_and_s_at_10_Pa": [4400.0, 4000.0, 3700.0], "log10_chance_per_collision": {"rev-vdW-DF2": [0.0, 0.0, 0.0], "r²SCAN+rVV10": [0.0, 0.0, 0.0], "optB88-vdW": [0.0, 0.0, 0.0], "RPBE": [-3.4, -4.3, -5.0], "range": [3.4, 4.3, 5.0], "range_without_RPBE": [0.0, 0.0, 0.0]}}}, "in_rev-vdW-DF2": {"apart": {"Ta(CH3O)5*": "Ta to 4 Al and 1 Ta; O to 1 Al (×4)", "Ta(CH3O)4*": "Ta to 4 Al and 1 Ta; O to 1 Al (×4)", "CH3O*": "O to 2 Al"}, "along_the_path": {"top": {"eV_against_the_top_on_the_structures_mesh": 0.0, "parting_Ta1–O11_Å": 2.74, "bonded": "Ta to 4 Al and 1 Ta; O to 1 Al (×3); O to 2 Al"}, "after": {"eV_against_the_top_on_the_structures_mesh": -0.05, "parting_Ta1–O11_Å": 3.08, "bonded": "Ta to 4 Al and 1 Ta; O to 1 Al (×3); O to 2 Al"}}, "at_the_top": {"bonds_to_the_slab_Å": {"Ta1–Ta(s)": [2.79], "Ta1–Al(s)": [2.96, 2.98, 3.01, 3.21], "O6–Al(s)": [1.85], "O11–Al(s)": [1.86, 1.94], "O16–Al(s)": [2.1], "O26–Al(s)": [1.9]}, "own_bonds_Å": {"Ta1–O6": 2.12, "C2–O6": 1.43, "C7–O11": 1.44, "Ta1–O16": 2.03, "C12–O16": 1.43, "Ta1–O21": 1.92, "C17–O21": 1.41, "Ta1–O26": 2.08, "C22–O26": 1.43}, "bader_charge_e": -2.12, "bader_charges_e": {"Ta1": 1.76, "C2": 0.49, "O6": -1.34, "C7": 0.45, "O11": -1.45, "C12": 0.48, "O16": -1.26, "C17": 0.52, "O21": -1.14, "C22": 0.48, "O26": -1.32}, "work_function_eV": {"clean": 4.01, "with_it": 3.11}, "d_band_centre_of_the_bonded_atoms_when_clean_eV": 0.47, "largest_move_of_a_slab_atom_Å": 0.29, "wavenumbers_cm-1": "24 52 61 75 79 85 106 110 123 133 135 138 146 149 159 160 165 169 179 195 218 230 267 272 316 327 340 356 402 430 468 469 498 968 1003 1019 1035 1077 1126 1127 1128 1131 1133 1134 1144 1148 1150 1154 1405 1415 1416 1417 1422 1423 1427 1428 1431 1432 1434 1437 1438 1446 1454 2884 2900 2914 2914 2918 2941 2964 2973 2979 2981 2986 2987 2993 2998 3009", "structure_Å": "Ta1 0.00 0.00 1.64; C2 -0.31 -2.93 2.99; H3 0.03 -2.41 3.90; H4 -1.39 -3.15 3.06; H5 0.23 -3.88 2.88; O6 -0.05 -2.11 1.84; C7 2.42 2.67 2.41; H8 2.25 3.76 2.33; H9 1.97 2.28 3.33; H10 3.51 2.48 2.41; O11 1.83 2.01 1.28; C12 -1.62 2.42 2.82; H13 -2.57 2.26 2.27; H14 -1.68 1.92 3.80; H15 -1.48 3.50 2.97; O16 -0.51 1.92 2.08; C17 2.56 -1.15 3.11; H18 3.55 -0.75 2.82; H19 2.54 -1.30 4.20; H20 2.42 -2.12 2.60; O21 1.55 -0.24 2.74; C22 -2.84 -0.71 3.00; H23 -3.32 -1.69 2.84; H24 -3.63 0.05 3.13; H25 -2.23 -0.74 3.91; O26 -2.03 -0.36 1.87; Ta(s) 0.12 0.04 -1.14; Al(s) -0.10 -2.55 0.05; Al(s) 0.29 2.63 0.27; Al(s) 2.62 0.89 0.01; Al(s) -2.38 -0.74 0.05"}}, "notes": ["Whatever has over nine atoms other than H is in a wider cell than the rest. Each energy is taken against its own cell's clean slab.", "Another path has a saddle in rev-vdW-DF2, at +0.64 eV from this top."], "run_times": ["a search for a fragment's poses with the learned potential PET-MAD (138 atoms): 2,104 s on 16 vCPUs (AMD EPYC).", "a search for a step's saddles with the learned potential PET-MAD, 2 runs (138 atoms): 1,429 to 1,778 s each on 16 vCPUs (AMD EPYC, Intel Xeon).", "rev-vdW-DF2 search for a saddle and its ends in our DFT code, with the learned potential PET-MAD choosing the steps, 4 runs (138 atoms): 945 to 7,360 s each on 16 vCPUs (AMD EPYC, Intel Xeon).", "rev-vdW-DF2 relaxation of a slab in our DFT code (112 atoms): 74 s on 16 vCPUs (AMD EPYC).", "rev-vdW-DF2 single point on a slab in our DFT code, with a search for lower electronic states, 2 runs (112 atoms): 42 to 577 s each on 16 vCPUs (AMD EPYC).", "r²SCAN+rVV10 single point on a slab in our DFT code, with a search for lower electronic states, 2 runs (112 to 138 atoms): 257 to 455 s each on 16 vCPUs (AMD EPYC, Intel Xeon).", "optB88-vdW single point on a slab in our DFT code, with a search for lower electronic states, 2 runs (112 to 138 atoms): 103 to 154 s each on 16 vCPUs (AMD EPYC).", "RPBE single point on a slab in our DFT code, with a search for lower electronic states, 2 runs (112 to 138 atoms): 89 to 98 s each on 16 vCPUs (AMD EPYC, Intel Xeon).", "searches for saddles and their ends with a learned potential, and not DFT (138 atoms): 32 s on one shared H100.", "a run of our DFT code that needed more memory (138 atoms): 558 s on 16 vCPUs (Intel Xeon).", "rev-vdW-DF2 single point on a slab in our DFT code, with a search for lower electronic states (138 atoms): 250 s on 32 vCPUs (Intel Xeon).", "rev-vdW-DF2 force constants of an adsorbate by finite differences in our DFT code, 5 runs (138 atoms): 765 to 2,645 s each on 16 vCPUs (AMD EPYC, Intel Xeon)."]}